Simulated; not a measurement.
{"property": "hyperfine couplings of a paramagnetic defect, as ESR and ENDOR would see them", "host": "hafnon, HfSiO₄", "formula": "HfSiO4", "defect": "Al on a site of Si", "symbol": "Al_Si", "charge": 1, "spin_S": "1", "method": "Every coupling is calculated by DFT, and not measured, in the plane-wave PAW program VASP 6.6.1 (a patched build), with the tensors as in Szász, Hornos, Marsman and Gali (Phys. Rev. B 88, 075202). Each is under its method's name: the screened hybrid HSE06; DD-PBE0, an unscreened hybrid with a share of 1/ε∞ = 0.269 of exact exchange (with ε∞ from r²SCAN in our DFT code); the meta-GGA r²SCAN; or the GGA PBEsol. With less exact exchange a trapped carrier tends to spread further. The cell has 180 sites, on r²SCAN's lattice from our DFT code, with the Γ point alone, a cutoff of 400 eV and the PAW files Al_GW, Hf_sv, O and Si_GW. The starting structure and the spin came from an earlier search over sites, shapes and spins, in r²SCAN and HSE06 in our DFT code. HSE06 relaxed it at that spin, aiming at forces under 0.05 eV/Å. Each method was then made self-consistent at that one structure and spin, from HSE06's orbitals. The contact term includes VASP's perturbative term for the core's polarisation at O, which VASP finds with a GGA's potential in every method. It leaves out the frozen core's polarisation at Al, Hf and Si. No quadrupole coupling is given for Hf, as the field gradient there depends too much on the PAW file or on spin–orbit coupling. No zero-field splitting is given, since this method can't give one for spins on heavier atoms or on separate anions. The calculation is scalar-relativistic, with no spin–orbit coupling, and so has no g shift and no orbital term. It has no vibrations either. Nuclear spins, moments and abundances are from EasySpin's table, after Stone (IAEA INDC(NDS)-0658 and 0650).", "lab_check": "For nuclei other than transition-metal guests' own, the method passed its check against 73 measured couplings of 45 centres: HSE06's median error in a coupling's size was 7%, with 65 within 30%. DD-PBE0's was 7%, r²SCAN's 10% and PBEsol's 19%. HSE06's median error in 16 measured quadrupole couplings' sizes was 8%, and 58 of 71 centres had the point group of their source's model. Signs weren't checked, and many of the measured values were read from abstracts or from others' tables. Another 8 measured centres have no finished calculation.", "known_error": "In tests in HSE06 on a few centres, the largest coupling of the atom with the most spin changed by up to 7% in a cell twice as large (5 centres, in SiC, AlN, Si₃N₄ and HfO₂), by up to 3% with a higher cutoff and finer grids (9 centres), and by under 1% when relaxed further (10). In the first two of those tests, weaker couplings changed by up to 11% and 6%. All of those were at the Γ point. For five more centres in smaller cells of InGaZnO₄, In₂O₃ and ZnO, three of them at a mean-value point, the higher cutoff and finer grids changed none by over 4%. In narrower gaps the spin reaches further, and the errors are larger: for Se⁺ in Si, in PBEsol, 512 sites on a mesh changed the nearest Si's coupling by about 20%, and a weaker one by over a factor of two. Each PAW file was tested on a few small radicals or free ions, against all-electron X2C in PySCF in the same functional, with the coupling's operator by our own code. Each isotope below has VASP's error in a for the worst test with s-like spin, and for the worst with pure p or d spin, whose a comes from polarisation alone, where there was such a test. Those errors are percentages of the all-electron HSE06 value, and a positive one lies on the side away from zero. With p or d spin, much of r²SCAN's and PBEsol's difference from HSE06 in a is this error in the core's treatment, so b and the atoms' spins compare the functionals more fairly. The field gradients weren't tested in that way. Quadrupole couplings of B, Zn, Ga, Ge and In may be somewhat off. Searching 61 defects again, with three times the random moves, found a lower state at 7 of their 183 stable charges (4%).", "definitions": "Couplings are for H = S·A·I, with the state's whole spin S, and include the sign of the isotope's magnetic moment. The isotropic part a is the contact term. The axial part b is half of the dipolar principal value of largest size, so an axial tensor has a + 2b along its axis and a − b across it. At g = 2, 28.0 MHz splits a line by 1 mT. Vzz is the electric field gradient's principal value of largest size, and η is |Vxx − Vyy|/|Vzz|. In the methods other than HSE06, b and Vzz are from the principal values whose axes lie nearest to HSE06's. An atom's spin is the net spin, in electrons, of all the space that is nearer to it than to any other atom, so a vacancy's is shared among its neighbours. The parts by angular momentum are those within its PAW sphere, which misses much of a diffuse orbital and can take in some of a neighbour's. Places are in Å from the defect's middle. They and the axes are in the Cartesian frame of the primitive cell below. A small v is a vacancy.", "notes": ["The search met a lower state, at this charge or another, in which the host had rearranged further or another defect had formed. That state wasn't taken as a start.", "In PBEsol a level is partly filled, or a filled one lies above an empty one, so there the state isn't a gapped ground state at this spin.", "The quadrupole coupling of Al may be somewhat too small, through its PAW file."], "structure_in_HSE06": {"in_words": "One Al lies on a 4-fold site of Si, with 4 O at 1.68 to 1.79 Å.", "atoms_as_element_x_y_z_spin": ["Al 0.00 0.00 0.00 -0.01", "O 0.14 1.12 1.24 0.02", "O -1.13 -0.16 -1.23 0.02", "O 1.40 -0.13 -1.10 0.84", "O 0.14 -1.42 1.09 0.84"]}, "spin_on_all_atoms_by_element": {"HSE06": {"Al": -0.01, "Hf": -0.04, "O": 2.05, "Si": -0.01}, "DD-PBE0": {"Al": -0.01, "Hf": -0.04, "O": 2.05, "Si": -0.01}, "r²SCAN": {"Al": -0.01, "Hf": -0.05, "O": 2.07, "Si": -0.01}, "PBEsol": {"Al": -0.01, "Hf": -0.04, "O": 2.06, "Si": -0.01}}, "isotopes": {"²⁷Al": {"I": "5/2", "γ/2π_MHz/T": 11.103, "Q_barn": 0.1466, "natural_abundance_percent": 100.0, "tests_on_radicals": {"with s-like spin": {"all_electron_a_in_HSE06_MHz": 640, "VASP's_error_percent": {"HSE06": -1, "r²SCAN": -5, "PBEsol": 0}}, "with pure p spin": {"all_electron_a_in_HSE06_MHz": -118, "VASP's_error_percent": {"HSE06": 4, "r²SCAN": 11, "PBEsol": -4}}, "VASP's_error_in_b_in_HSE06_percent": 0}}, "¹⁷O": {"I": "5/2", "γ/2π_MHz/T": -5.774, "Q_barn": -0.0256, "natural_abundance_percent": 0.038, "tests_on_radicals": {"with s-like spin": {"all_electron_a_in_HSE06_MHz": -275, "VASP's_error_percent": {"HSE06": 3, "r²SCAN": 15, "PBEsol": 6}}, "with pure p spin": {"all_electron_a_in_HSE06_MHz": -58.8, "VASP's_error_percent": {"HSE06": 5, "r²SCAN": 69, "PBEsol": 19}}, "VASP's_error_in_b_in_HSE06_percent": 2}}, "¹⁷⁷Hf": {"I": "7/2", "γ/2π_MHz/T": 1.728, "Q_barn": 3.37, "natural_abundance_percent": 18.6, "tests_on_radicals": {"with pure d spin": "none", "with s-like spin": {"all_electron_a_in_HSE06_MHz": 511, "VASP's_error_percent": {"HSE06": 10, "r²SCAN": 10, "PBEsol": 12}}, "VASP's_error_in_b_in_HSE06_percent": -7}}, "²⁹Si": {"I": "1/2", "γ/2π_MHz/T": -8.465, "natural_abundance_percent": 4.6832, "tests_on_radicals": {"with s-like spin": {"all_electron_a_in_HSE06_MHz": -416, "VASP's_error_percent": {"HSE06": 1, "r²SCAN": -5, "PBEsol": 2}}, "with pure p spin": {"all_electron_a_in_HSE06_MHz": -145, "VASP's_error_percent": {"HSE06": 3, "r²SCAN": -15, "PBEsol": 8}}, "VASP's_error_in_b_in_HSE06_percent": -1}}}, "about_the_shells": "No symmetry was imposed on the runs. The approximate point group has those of the crystal's operations that keep the nearby atoms within 0.07 Å (0.2 Å in a flexible network, if its bonds match), and the main spins and their couplings within 15%, in HSE06 or on a mesh if one was run. Spins and tensors are averaged over it, since the supercell and its k-point often have less symmetry than the defect. Where they split like nuclei by more than that, the group found is too low. A shell is the nuclei of one element that lie about as far from the defect's middle and whose principal values match within about 5% of the largest, by symmetry or by chance. Its values are their mean, and its place, neighbours and axis are those of one of them. Only the defect's own atoms, those with the most spin and the most strongly coupled are given, and none that lies nearly as close to the defect's image in the next cell. The values are for one frozen structure, whose spin can be gathered on fewer atoms than ESR finds. A real centre that hops or tunnels between like distortions shows their average, and one on another of the host's sites may differ.", "approximate_point_group": "C2", "shells": [{"nucleus": "²⁷Al", "count": 1, "role": "the defect's own", "place_Å": "0.00 0.00 0.00", "from_the_nearest_atom_with_the_most_spin_Å": 1.79, "neighbours": "4 O at 1.68 to 1.79 Å", "spin_on_each_atom": {"HSE06": -0.006, "DD-PBE0": -0.005, "r²SCAN": -0.011, "PBEsol": -0.008}, "spin_in_its_sphere_in_HSE06": {"s": -0.005, "p": -0.011, "d": 0.003}, "isotropic_a_MHz": {"HSE06": -22.3, "DD-PBE0": -22.5, "r²SCAN": -21.6, "PBEsol": -16.0}, "axial_b_MHz": {"HSE06": 0.84, "DD-PBE0": 0.85, "r²SCAN": 0.66, "PBEsol": 0.46}, "principal_values_in_HSE06_MHz": [-23.8, -22.5, -20.7], "axis_of_b_in_HSE06": "-0.34 -0.34 0.87", "quadrupole_coupling_eQVzz/h_MHz": {"HSE06": -19.6, "DD-PBE0": -19.9, "r²SCAN": -17.6, "PBEsol": -16.5}, "η_in_HSE06": 0.3}, {"nucleus": "¹⁷O", "count": 2, "role": "the one with the most spin in HSE06", "place_Å": "1.40 -0.13 -1.10", "neighbours": "1 Al at 1.79 Å and 2 Hf at 2.19 to 2.36 Å", "spin_on_each_atom": {"HSE06": 0.839, "DD-PBE0": 0.856, "r²SCAN": 0.689, "PBEsol": 0.494}, "spin_in_its_sphere_in_HSE06": {"s": 0.012, "p": 0.669}, "isotropic_a_MHz": {"HSE06": -23.7, "DD-PBE0": -24.5, "r²SCAN": -40.7, "PBEsol": -8.87}, "core's_part_of_a_in_HSE06_MHz": 52.7, "axial_b_MHz": {"HSE06": -61.8, "DD-PBE0": -63.0, "r²SCAN": -50.7, "PBEsol": -31.8}, "principal_values_in_HSE06_MHz": [-147, 39.2, 36.9], "axis_of_b_in_HSE06": "0.06 1.00 -0.01", "quadrupole_coupling_eQVzz/h_MHz": {"HSE06": -14.2, "DD-PBE0": -14.6, "r²SCAN": -11.1, "PBEsol": -5.91}, "η_in_HSE06": 0.19}, {"nucleus": "¹⁷O", "count": 2, "place_Å": "0.20 1.88 -2.53", "from_the_nearest_atom_with_the_most_spin_Å": 2.75, "neighbours": "1 Si at 1.63 Å and 2 Hf at 2.11 to 2.32 Å", "spin_on_each_atom": {"HSE06": 0.035, "DD-PBE0": 0.033, "r²SCAN": 0.047, "PBEsol": 0.044}, "spin_in_its_sphere_in_HSE06": {"s": 0.001, "p": 0.032}, "isotropic_a_MHz": {"HSE06": -2.71, "DD-PBE0": -2.75, "r²SCAN": -3.51, "PBEsol": -1.54}, "core's_part_of_a_in_HSE06_MHz": 2.62, "axial_b_MHz": {"HSE06": -3.23, "DD-PBE0": -3.06, "r²SCAN": -3.91, "PBEsol": -2.64}, "principal_values_in_HSE06_MHz": [-9.16, 0.64, 0.4], "axis_of_b_in_HSE06": "-0.60 0.60 -0.52", "quadrupole_coupling_eQVzz/h_MHz": {"HSE06": 3.09, "DD-PBE0": 3.09, "r²SCAN": 2.76, "PBEsol": 2.5}, "η_in_HSE06": 0.77}, {"nucleus": "¹⁷O", "count": 2, "place_Å": "0.20 -2.20 -2.54", "from_the_nearest_atom_with_the_most_spin_Å": 2.79, "neighbours": "1 Si at 1.63 Å and 2 Hf at 2.11 to 2.32 Å", "spin_on_each_atom": {"HSE06": 0.033, "DD-PBE0": 0.031, "r²SCAN": 0.044, "PBEsol": 0.037}, "spin_in_its_sphere_in_HSE06": {"s": 0.001, "p": 0.03}, "isotropic_a_MHz": {"HSE06": -2.58, "DD-PBE0": -2.62, "r²SCAN": -3.23, "PBEsol": -1.2}, "core's_part_of_a_in_HSE06_MHz": 2.49, "axial_b_MHz": {"HSE06": -3.13, "DD-PBE0": -2.97, "r²SCAN": -3.65, "PBEsol": -2.2}, "principal_values_in_HSE06_MHz": [-8.83, 0.61, 0.47], "axis_of_b_in_HSE06": "0.60 0.60 0.53", "quadrupole_coupling_eQVzz/h_MHz": {"HSE06": 2.99, "DD-PBE0": 2.98, "r²SCAN": 2.7, "PBEsol": 2.36}, "η_in_HSE06": 0.85}, {"nucleus": "¹⁷⁷Hf", "count": 2, "place_Å": "3.56 -0.16 -1.53", "from_the_nearest_atom_with_the_most_spin_Å": 2.19, "neighbours": "8 O at 2.05 to 2.29 Å", "spin_on_each_atom": {"HSE06": -0.01, "DD-PBE0": -0.01, "r²SCAN": -0.011, "PBEsol": -0.007}, "spin_in_its_sphere_in_HSE06": {"p": -0.001, "d": -0.01}, "isotropic_a_MHz": {"HSE06": -7.13, "DD-PBE0": -7.17, "r²SCAN": -6.97, "PBEsol": -5.21}, "axial_b_MHz": {"HSE06": -0.37, "DD-PBE0": -0.39, "r²SCAN": -0.32, "PBEsol": -0.2}, "principal_values_in_HSE06_MHz": [-7.87, -6.86, -6.67], "axis_of_b_in_HSE06": "0.97 0.04 -0.23"}, {"nucleus": "¹⁷O", "count": 2, "place_Å": "3.42 1.04 0.39", "from_the_nearest_atom_with_the_most_spin_Å": 2.77, "neighbours": "1 Si at 1.63 Å and 2 Hf at 2.13 to 2.27 Å", "spin_on_each_atom": {"HSE06": 0.026, "DD-PBE0": 0.023, "r²SCAN": 0.049, "PBEsol": 0.04}, "spin_in_its_sphere_in_HSE06": {"s": 0.001, "p": 0.025}, "isotropic_a_MHz": {"HSE06": -1.99, "DD-PBE0": -1.94, "r²SCAN": -3.54, "PBEsol": -1.15}, "core's_part_of_a_in_HSE06_MHz": 1.97, "axial_b_MHz": {"HSE06": -2.53, "DD-PBE0": -2.29, "r²SCAN": -4.26, "PBEsol": -3.17}, "principal_values_in_HSE06_MHz": [-7.04, 0.57, 0.51], "axis_of_b_in_HSE06": "0.84 0.30 0.46", "quadrupole_coupling_eQVzz/h_MHz": {"HSE06": -2.57, "DD-PBE0": -2.6, "r²SCAN": -2.24, "PBEsol": -2.3}, "η_in_HSE06": 0.82}, {"nucleus": "¹⁷O", "count": 2, "place_Å": "1.36 -3.44 -0.38", "from_the_nearest_atom_with_the_most_spin_Å": 2.79, "neighbours": "1 Si at 1.63 Å and 2 Hf at 2.13 to 2.27 Å", "spin_on_each_atom": {"HSE06": 0.022, "DD-PBE0": 0.02, "r²SCAN": 0.036, "PBEsol": 0.031}, "spin_in_its_sphere_in_HSE06": {"p": 0.021}, "isotropic_a_MHz": {"HSE06": -1.38, "DD-PBE0": -1.34, "r²SCAN": -2.32, "PBEsol": -1.01}, "core's_part_of_a_in_HSE06_MHz": 1.67, "axial_b_MHz": {"HSE06": -2.21, "DD-PBE0": -2.04, "r²SCAN": -3.28, "PBEsol": -2.42}, "principal_values_in_HSE06_MHz": [-5.79, 0.92, 0.73], "axis_of_b_in_HSE06": "-0.29 0.85 0.44", "quadrupole_coupling_eQVzz/h_MHz": {"HSE06": -2.54, "DD-PBE0": -2.55, "r²SCAN": -2.3, "PBEsol": -2.35}, "η_in_HSE06": 0.81}, {"nucleus": "²⁹Si", "count": 2, "place_Å": "0.16 -3.43 -1.48", "from_the_nearest_atom_with_the_most_spin_Å": 3.27, "neighbours": "4 O at 1.62 to 1.63 Å", "spin_on_each_atom": {"HSE06": -0.002, "DD-PBE0": -0.002, "r²SCAN": -0.003, "PBEsol": -0.001}, "spin_in_its_sphere_in_HSE06": {"p": -0.001}, "isotropic_a_MHz": {"HSE06": 1.83, "DD-PBE0": 1.7, "r²SCAN": 3.14, "PBEsol": 2.27}, "axial_b_MHz": {"HSE06": -0.21, "DD-PBE0": -0.22, "r²SCAN": -0.16, "PBEsol": -0.11}, "principal_values_in_HSE06_MHz": [2.14, 1.94, 1.41], "axis_of_b_in_HSE06": "0.22 0.78 0.58"}], "agreement_between_methods": {"about": "Each is against HSE06. The overlap is 1 − Σ|s − s′|/Σ(|s| + |s′|) over all atoms, and is 1 where their spins are the same. The counts and the mean are over the shells above that have a principal value of 5 MHz or more in HSE06, and the mean is of the changes' sizes, in the principal value whose axis lies nearest to that of HSE06's largest. DD-PBE0 has nearly HSE06's share of exact exchange in this host, so their agreement is little test.", "DD-PBE0": {"overlap_of_the_atoms'_spins": 0.98, "shells_with_the_same_sign_of_a": "7 of 7", "same_strongest_shell": true, "mean_change_in_the_largest_principal_value_percent": 3}, "r²SCAN": {"overlap_of_the_atoms'_spins": 0.85, "shells_with_the_same_sign_of_a": "7 of 7", "same_strongest_shell": true, "mean_change_in_the_largest_principal_value_percent": 26}, "PBEsol": {"overlap_of_the_atoms'_spins": 0.66, "shells_with_the_same_sign_of_a": "7 of 7", "same_strongest_shell": true, "mean_change_in_the_largest_principal_value_percent": 26}}, "host_crystal": {"space_group": "I4_1/amd", "primitive_cell_Å": ["3.2906 3.2906 2.9854", "-3.2906 -3.2906 2.9854", "3.2906 -3.2906 -2.9854"], "supercell_matrix": [[3, 1, 1], [-1, 0, 2], [-2, -3, -2]], "nearest_image_Å": 13.7}, "run_times": ["a rough start in PBEsol or PBEsol+U, an HSE06 relaxation, and the couplings in HSE06 and then in the three other methods, in VASP (180 atoms): 15,339 s on 16 vCPUs (AMD EPYC)."]}